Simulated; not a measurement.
{"reaction": "[Ge(OH)₆]²⁻ + C₆H₆O ⇌ [Ge(C₆H₅O)(OH)₅]²⁻ + H₂O", "what": "Exchange of hydroxide, oxide or water for C₆H₆O, to give Ge(IV) with 1 × phenolate, at a net charge of −2", "ligand": {"name": "phenolate", "as_a_neutral_molecule": "C₆H₆O", "SMILES_without_its_movable_protons,_and_with_its_donors_numbered": "[O-:1]c1ccccc1"}, "about": "An equilibrium in water at 25 °C and infinite dilution, of the sort that decides what wet etches, cleans and polishes dissolve and keep in solution. A complex here has one central atom, and is given in its lowest form found, with whatever number of bound waters that has. Ions and ligands are crossed to fill series, so many of these species would really precipitate, polymerise or react further, or form too slowly to be seen, and none of that is considered.", "series": ["Exchange of hydroxide, oxide or water for C₆H₆O, to give M(IV) with 1 × phenolate, at a net charge of −2", "Exchange of hydroxide, oxide or water for L, with a charge of 0, to give Ge(IV) with 1 × L, at a net charge of −2", "Exchange of hydroxide, oxide or water for C₆H₆O, to give Ge(IV) with n × phenolate, at a net charge of −2", "Exchange of hydroxide, oxide or water for C₆H₆O, to give Ge(IV) with 1 × phenolate, at a net charge of q"], "method": {"solvent": "There are two models of the water, both inside a continuum. The fuller one gives each solute 12 explicit outer waters, beyond any that are bound to its centre. The other has no outer waters. The continuum has no hydrogen bonds, and hydrates small or highly charged ions too weakly, so without outer waters a reaction that neutralises charge is often too favourable by many powers of ten.", "structures": "The learned potential OrbMol-v2, with a cheap continuum and corrections from DFT, searched the number of bound waters, the donors, the protons' places, the shape and the conformation. The lowest forms were then relaxed in B3LYP-D4 by PySCF, in C-PCM water with SMD's radii, with def2-SVP on H to F, def2-TZVP on heavier atoms (less the main groups' f functions), and diffuse functions on N, chalcogens and halogens. They were ranked by their free energy in ωB97M-V, the main method, less 8 kJ/mol for each bound water, which is our estimate of its gain from outer waters. The lowest was given outer waters, as were any close second and any likely form with one or two more bound waters, which may last only among outer ones. The lowest of those was then taken, by that method and the potential's vibrations, or by DFT's own where those were in doubt. It's used in every method. The model with no outer waters uses the form from which that cluster was begun, which needn't be its own lowest. Except under its clusters, a species is described below as it is with no outer waters.", "outer_waters": "The learned potential searched about 250 arrangements of the outer waters on that form, and B3LYP-D4 relaxed the whole of the likeliest cluster in which the solute keeps its protons and ligands. Its vibrations are from one-sided differences of DFT's forces, less the potential's estimate of their anharmonic error. A solute X has the chemical potential of X(H₂O)₁₂, less that of (H₂O)₁₂ at a twelfth of the liquid's concentration. One minimum so stands for the liquid's many arrangements. Bound waters may come off as it relaxes, which leaves more than 12 outer ones, and those further ones are subtracted at water's own chemical potential. The solute's conformation isn't searched again among the waters, so it may keep an inner hydrogen bond that they would really open. A free ligand, or an ion with only water's ligands, usually has the mean of two or three independent searches. Any CCSD(T) value with outer waters is ωB97M-V's, plus what CCSD(T) changes in the reaction without them, in which each proton is for this counted as H₃O⁺ less H₂O. There is none if a species has another form among the waters.", "free_energies": "All methods share the terms for nuclear motion: a rigid rotor with B3LYP-D4's unscaled harmonic vibrations, from differences of its forces, with Grimme's free-rotor entropy for modes under about 100 cm⁻¹. Small imaginary wavenumbers, which waters' nearly free turns often give, count as real. The terms include the spin's multiplicity and the symmetry number, which for a complex and its clusters is that of its donors on the nearest ideal polyhedron, halved if it's chiral and its ligand isn't. A linear complex has the whole molecule's, if that is larger. Other forms, conformers and orbital degeneracy aren't counted. Solutes are at 1 mol/L, and water is the pure liquid.", "energies": "Final energies are single points by PySCF, in the def2-TZVPD basis with density fitting, in SMD's continuum of water at 25 °C, with SMD18's radii for Br and I and at least 2 Å for each metal. Elements past Kr have def2's scalar-relativistic core potentials, and there is no other relativity, no spin–orbit coupling and no counterpoise correction. The second continuum is C-PCM, with 1.2 times the van der Waals radii (1.32 Å for H, and at least 2.4 Å for metals) and no surface tensions. The values in a vacuum are on the same structures. There most ions with two or more negative charges don't bind their last electrons, which only the basis holds in. CCSD(T) is a composite estimate of its basis limit in a vacuum, with ωB97M-V's solvation energy added: Hartree–Fock in quadruple zeta, MP2's correlation extrapolated from triple and quadruple zeta (both by PySCF), and Psi4's DLPNO-CCSD(T) less its local MP2 in triple zeta, with its normal cut-offs, but for a tight one on pairs and looser ones on triples. The bases are jun-cc-pV(n+d)Z for H, B to F and Al to Cl, cc-pwCVnZ for the d block, and aug-cc-pwCVnZ less its highest diffuse shell for the heavier p block, with core potentials from Cu on. The d block's outer cores and the heavier p block's d shells are correlated, and other cores are frozen. On 14 small reactions of ours, the local approximation was 0.014 eV (0.6% of their mean size) from canonical CCSD(T) on average, and at most 0.04 eV (3%), and bound every complex a little too weakly.", "water": "With outer waters, a water molecule's chemical potential is the step from (H₂O)₁₂ to (H₂O)₁₃, by the means of about 16 searches of each. Without them, it's that of one molecule in the continuum, at 55.34 mol/L.", "properties": "Charges, spins and Wiberg's bond orders are of ωB97M-V's orbitals in SMD, in intrinsic atomic orbitals that are built on the free atoms' Hartree–Fock orbitals. The frontier levels are that calculation's too, where the lowest empty one is often a diffuse state, and the dipole is about the centre of mass.", "tests": "Of 464 species that were searched again with twice the starts, 13 came out over 14 kJ/mol lower with outer waters, which is 2.5 powers of ten in a constant, and 13 as much higher. The largest fall was 25 kJ/mol. Of 925 searches of outer waters on ions that had several, 1 ended over 25 kJ/mol above their middle one, or the lower of two. Such a stray is left out, but wouldn't be noticed in a complex with a ligand, which nearly always has only one. In 189 reactions with no outer waters, ωB97M-V/def2-QZVPPD was 2.9 kJ/mol from the main method on average (4.2% of their free energies' mean size). In 189 reactions with no outer waters, ωB97M-V by Psi4 was 0.9 kJ/mol from the main method on average (1.3% of their free energies' mean size).", "runs": "The runs below include those on rival forms, whose warnings needn't apply to the forms that are used."}, "results": [{"model": "with 12 outer waters", "equation": "[Ge(OH)₆]²⁻ + C₆H₆O ⇌ [Ge(C₆H₅O)(OH)₅]²⁻ + H₂O", "known_error": "We found too few measured constants of this sort to check it. As a rough guide, this is the check of our binding constants. Against 553 binding constants that were measured, or follow from measured constants, ωB97M-V's values with 12 outer waters were 2.5 powers of ten off on average (50% of their mean size), with a mean error of +1.8.", "scatter": "Independent searches of one solute's outer waters scatter by about 6 kJ/mol, which here is a standard deviation of about 1.3 in the value.", "log₁₀ K of exchange": {"ωB97M-V": 2.0, "PBE0-D3(BJ)": 1.5, "r²SCAN-D4": 1.0, "CCSD(T)": 2.3}, "agreement": "The 4 methods agree in sign, and span 1.3, or 65% of ωB97M-V's value. They share the structures and the model of the water, whose errors aren't in that spread."}, {"model": "with no outer waters", "equation": "[Ge(OH)₆]²⁻ + C₆H₆O ⇌ [Ge(C₆H₅O)(OH)₅]²⁻ + H₂O", "known_error": "We found too few measured constants of this sort to check it. As a rough guide, this is the check of our binding constants. Against 553 binding constants that were measured, or follow from measured constants, ωB97M-V's values with no outer waters were 9.3 powers of ten off on average (185% of their mean size), with a mean error of +9.3.", "log₁₀ K of exchange": {"ωB97M-V": 0.6, "PBE0-D3(BJ)": 0.5, "r²SCAN-D4": 0.7, "LC-ωPBE-D3(BJ)": 0.5, "CCSD(T)": 0.9}, "agreement": "The 5 methods agree in sign, and span 0.4. They share the structures and the model of the water, whose errors aren't in that spread.", "in_another_continuum": {"ωB97M-V in C-PCM": 1.2}}], "free_energy's_parts_kJ_per_mol": {"ωB97M-V energy in a vacuum": -85.4, "ωB97M-V SMD solvation": 68.3, "B3LYP-D4 nuclear motion, with spin and symmetry": 13.6, "total with no outer waters": -3.5, "ωB97M-V change to the model with outer waters": -7.9, "total with 12 outer waters": -11.4}, "species": [{"species": "[Ge(OH)₆]²⁻", "spin": "singlet", "coordination_number": 6, "shape": "octahedral", "bonds_to_the_centre": [{"donor": "OH", "B3LYP-D4_lengths_Å": [1.923, 1.923, 1.924, 1.924, 1.924, 1.924], "ωB97M-V_bond_orders": [0.54, 0.54, 0.54, 0.54, 0.54, 0.54]}], "ωB97M-V_charges_e": {"Ge": 1.64, "OH, on average": -0.61}, "most_positive_proton": {"on": "O", "ωB97M-V_charge_e": 0.369, "B3LYP-D4_bond_length_Å": 0.968}, "ωB97M-V_levels_eV": {"highest filled": -9.726, "lowest empty": 0.835}, "ωB97M-V_dipole_D": 0.03, "ωB97M-V_SMD_solvation_energy_kJ_per_mol": -951.3, "CCSD_T1_diagnostic": 0.0153, "B3LYP-D4_zero_point_energy_kJ_per_mol": 206.8, "B3LYP-D4_symmetric_stretch_of_the_bonds_to_the_centre_cm⁻¹": 544, "symmetry_number": 24, "searched": {"relaxations by the learned potential": 264, "constitutions ranked by DFT": 7, "forms that DFT began to relax": 6}, "its_clusters_with_outer_waters": [{"hydrogen_bonds_given_to_the_outer_waters": 4, "hydrogen_bonds_taken_from_them": 10, "ωB97M-V_charge_on_them_e": -0.78, "B3LYP-D4_bonds_to_the_centre_Å": {"OH": [1.905, 1.908, 1.915, 1.922, 1.926, 1.935]}, "ωB97M-V_chemical_potential_less_that_with_no_outer_waters_kJ_per_mol": -42.0}, {"hydrogen_bonds_given_to_the_outer_waters": 4, "hydrogen_bonds_taken_from_them": 10, "ωB97M-V_charge_on_them_e": -0.8, "B3LYP-D4_bonds_to_the_centre_Å": {"OH": [1.906, 1.907, 1.912, 1.922, 1.925, 1.933]}, "ωB97M-V_chemical_potential_less_that_with_no_outer_waters_kJ_per_mol": -44.6}, {"hydrogen_bonds_given_to_the_outer_waters": 2, "hydrogen_bonds_taken_from_them": 10, "ωB97M-V_charge_on_them_e": -0.8, "B3LYP-D4_bonds_to_the_centre_Å": {"OH": [1.903, 1.911, 1.911, 1.919, 1.929, 1.93]}, "ωB97M-V_chemical_potential_less_that_with_no_outer_waters_kJ_per_mol": -47.6}]}, {"species": "C₆H₆O", "spin": "singlet", "most_positive_proton": {"on": "O", "ωB97M-V_charge_e": 0.419, "B3LYP-D4_bond_length_Å": 0.97}, "ωB97M-V_most_negative_donor's_charge_e": -0.57, "ωB97M-V_levels_eV": {"highest filled": -8.625, "lowest empty": 1.173}, "ωB97M-V_dipole_D": 1.96, "ωB97M-V_SMD_solvation_energy_kJ_per_mol": -23.2, "CCSD_T1_diagnostic": 0.0111, "B3LYP-D4_zero_point_energy_kJ_per_mol": 273.9, "symmetry_number": 1, "searched": {"relaxations by the learned potential": 132, "constitutions ranked by DFT": 1, "forms that DFT began to relax": 1}, "its_clusters_with_outer_waters": [{"hydrogen_bonds_given_to_the_outer_waters": 1, "hydrogen_bonds_taken_from_them": 2, "ωB97M-V_charge_on_them_e": 0.02, "ωB97M-V_chemical_potential_less_that_with_no_outer_waters_kJ_per_mol": 15.0}, {"hydrogen_bonds_given_to_the_outer_waters": 1, "hydrogen_bonds_taken_from_them": 2, "ωB97M-V_charge_on_them_e": 0.0, "ωB97M-V_chemical_potential_less_that_with_no_outer_waters_kJ_per_mol": 13.9}, {"hydrogen_bonds_given_to_the_outer_waters": 1, "hydrogen_bonds_taken_from_them": 2, "ωB97M-V_charge_on_them_e": 0.0, "ωB97M-V_chemical_potential_less_that_with_no_outer_waters_kJ_per_mol": 15.1}]}, {"species": "[Ge(C₆H₅O)(OH)₅]²⁻", "spin": "singlet", "coordination_number": 6, "shape": "octahedral", "opposite_each_other": ["OH and OH", "OH and OH", "OH and phenolic O of C₆H₅O"], "bonds_to_the_centre": [{"donor": "phenolic O of C₆H₅O", "B3LYP-D4_lengths_Å": [1.99], "ωB97M-V_bond_orders": [0.44]}, {"donor": "OH", "B3LYP-D4_lengths_Å": [1.902, 1.909, 1.911, 1.914, 1.919], "ωB97M-V_bond_orders": [0.57, 0.56, 0.56, 0.55, 0.55]}], "ωB97M-V_charges_e": {"Ge": 1.63, "C₆H₅O": -0.67, "OH, on average": -0.59}, "most_positive_proton": {"on": "O", "ωB97M-V_charge_e": 0.372, "B3LYP-D4_bond_length_Å": 0.967}, "ωB97M-V_levels_eV": {"highest filled": -8.031, "lowest empty": 0.894}, "ωB97M-V_dipole_D": 9.8, "ωB97M-V_SMD_solvation_energy_kJ_per_mol": -875.4, "CCSD_T1_diagnostic": 0.0142, "B3LYP-D4_zero_point_energy_kJ_per_mol": 420.0, "symmetry_number": 4, "searched": {"relaxations by the learned potential": 352, "constitutions ranked by DFT": 8, "forms that DFT began to relax": 9}, "B3LYP-D4_harmonic_wavenumbers_cm⁻¹": "29 39 63 152 166 177 192 202 223 242 251 259 266 290 299 304 310 325 370 412 428 448 460 507 514 539 554 581 628 712 792 817 842 843 847 855 872 882 920 994 1003 1013 1040 1086 1147 1164 1292 1302 1353 1474 1510 1617 1640 3163 3168 3182 3185 3193 3812 3815 3817 3820 3822", "B3LYP-D4_atoms_Å": "Ge 0.000 0.000 0.000; O 1.129 -1.481 -0.700; C 1.353 -1.715 -2.000; C 0.477 -2.524 -2.757; C 0.729 -2.783 -4.107; C 1.858 -2.246 -4.739; C 2.736 -1.448 -3.996; C 2.491 -1.184 -2.646; H -0.405 -2.944 -2.267; H 0.035 -3.412 -4.672; H 2.052 -2.450 -5.795; H 3.625 -1.025 -4.473; H 3.178 -0.560 -2.068; O -1.486 -1.200 0.053; O 1.428 1.256 -0.161; O -0.488 0.584 -1.743; O 0.694 -0.611 1.682; O -1.138 1.258 0.886; H -0.667 2.103 0.906; H 0.200 -0.128 2.359; H 2.002 1.115 0.605; H -1.276 0.084 -1.996; H -1.151 -2.066 -0.218", "its_clusters_with_outer_waters": [{"hydrogen_bonds_given_to_the_outer_waters": 3, "hydrogen_bonds_taken_from_them": 10, "ωB97M-V_charge_on_them_e": -0.77, "B3LYP-D4_bonds_to_the_centre_Å": {"phenolic O of C₆H₅O": [1.952], "OH": [1.888, 1.903, 1.915, 1.921, 1.934]}, "ωB97M-V_chemical_potential_less_that_with_no_outer_waters_kJ_per_mol": -47.1}], "the_first_cluster's_B3LYP-D4_atoms_Å": "Ge 0.000 0.000 0.000; O 0.781 -1.415 -1.094; C 1.554 -1.200 -2.180; C 0.981 -1.076 -3.459; C 1.789 -0.854 -4.578; C 3.180 -0.757 -4.443; C 3.756 -0.906 -3.175; C 2.954 -1.129 -2.053; H -0.104 -1.146 -3.561; H 1.327 -0.751 -5.563; H 3.809 -0.579 -5.319; H 4.841 -0.845 -3.057; H 3.399 -1.238 -1.062; O -1.364 -1.251 0.491; O 1.322 1.263 -0.528; O -1.033 0.646 -1.443; O 1.149 -0.642 1.418; O -0.814 1.231 1.230; H -0.409 2.106 1.115; H 0.830 -0.250 2.247; H 2.153 1.091 -0.050; H -1.955 0.364 -1.343; H -1.160 -2.107 0.082; O -0.705 0.452 3.833; H -1.093 -0.441 3.727; H -0.773 0.827 2.918; O -3.422 1.849 1.188; H -2.452 1.612 1.219; H -3.738 1.728 2.095; O 0.842 -3.201 2.296; H 1.029 -2.293 1.936; H -0.041 -3.082 2.697; O 2.199 2.205 -2.865; H 1.891 1.758 -2.026; H 2.698 1.530 -3.352; O 0.705 3.786 0.202; H 0.016 4.080 -0.437; H 0.949 2.871 -0.097; O 0.226 -3.965 -0.353; H 0.478 -3.085 -0.723; H 0.431 -3.856 0.602; O 3.593 0.409 1.166; H 3.694 1.043 1.890; H 2.729 -0.054 1.351; O 2.868 4.585 -1.503; H 2.779 3.793 -2.074; H 2.169 4.444 -0.829; O -1.686 -2.062 3.012; H -2.599 -2.361 3.135; H -1.630 -1.739 2.067; O -0.548 2.439 -3.342; H 0.433 2.421 -3.367; H -0.762 1.746 -2.655; O -3.800 -0.434 -0.402; H -3.850 0.393 0.125; H -2.962 -0.841 -0.068; O -1.167 4.539 -1.732; H -0.947 3.822 -2.386; H -0.899 5.363 -2.164"}], "run_times": ["a search by a learned potential (OrbMol-v2, with a cheap continuum), with single points by B3LYP-D4 in C-PCM water in PySCF, 4 runs (3 to 23 atoms): 18 to 637 s each on 8 vCPUs (AMD EPYC).", "relaxation of the likeliest forms by B3LYP-D4 in C-PCM water, in PySCF, 2 runs (13 to 23 atoms): 127 to 846 s each on 8 vCPUs (Intel Xeon).", "a search by a learned potential (OrbMol-v2, with a cheap continuum), with single points and forces by B3LYP-D4 in C-PCM water in PySCF, 2 runs (13 to 23 atoms): 103 to 627 s each on 8 vCPUs (AMD EPYC, Intel Xeon).", "relaxation of the likeliest forms by B3LYP-D4 in C-PCM water, in PySCF, 2 runs (3 to 13 atoms): 17 to 45 s each on 4 vCPUs (AMD EPYC).", "vibrations by B3LYP-D4 in C-PCM water, in PySCF, 2 runs (3 to 13 atoms): 5 to 254 s each on 4 vCPUs (AMD EPYC).", "def2-TZVPD single points in PySCF, in four functionals in SMD water, and in ωB97M-V also in C-PCM and a vacuum, 9 runs (3 to 23 atoms): 11 to 1,409 s each on 4 vCPUs (AMD EPYC, Intel Xeon).", "vibrations by B3LYP-D4 in C-PCM water, in PySCF, 2 runs (13 to 23 atoms): 119 to 731 s each on 16 vCPUs (AMD EPYC, Intel Xeon).", "a search of outer waters by a learned potential (OrbMol-v2, with a cheap continuum), 7 runs (49 to 59 atoms): 500 to 990 s each on 32 vCPUs (AMD EPYC, Intel Xeon).", "relaxation with outer waters by B3LYP-D4 in C-PCM water, in PySCF, 7 runs (49 to 59 atoms): 419 to 1,403 s each on 16 vCPUs (AMD EPYC, Intel Xeon).", "vibrations with outer waters by B3LYP-D4 in C-PCM water, in PySCF, 12 runs (49 to 59 atoms): 1,299 to 2,316 s each on 32 vCPUs (AMD EPYC).", "def2-TZVPD single points in PySCF, in three functionals in SMD water, 6 runs (49 atoms): 775 to 946 s each on 16 vCPUs (AMD EPYC).", "def2-TZVPD single points in PySCF, in three functionals in SMD water (59 atoms): 1,023 s on 32 vCPUs (AMD EPYC)."]}